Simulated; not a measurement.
{"fragment": "SiF3", "formula": "SiF3", "face": "Ir(211)", "about": "Part of a network of reactions for the thermal atomic layer deposition of Ir on itself. The slab was cut from the crystal at rev-vdW-DF2's lattice (a = 3.859 Å), and is 8.5 Å thick, with its lowest 50% of atoms held. It has (111) terraces three atoms wide, between (100) steps. In rev-vdW-DF2's tests of this slab with Cl, CO and an adatom, a finer k-mesh than the energies' moved an energy of adsorption by up to 0.008 eV (0.4%), a wider cell (where the site was the same) by 0.009 eV (0.5%), and more held layers by 0.02 eV (1.2%), where the percentages are of those energies' mean size.", "method": "Plane-wave PAW DFT. rev-vdW-DF2 made the structures and vibrations, from starts that learned potentials proposed, and r²SCAN+rVV10, optB88-vdW and RPBE are single points on those structures. optB88-vdW is close kin to rev-vdW-DF2, so their agreement shows little, and RPBE has no dispersion, so it binds large fragments too weakly. A star marks what is adsorbed. Each fragment is alone in its cell on a clean face, where a film that grows is crowded and rough. Energies are electronic, with no zero-point energy unless they say so. The slab is Ir72, with its lowest 36 atoms held, in a cell of 1.09 nm² by 25 Å, with a dipole correction. Its k-mesh is 2×2 shifted for structures and 3×3 shifted for energies, which are extrapolated from a Gaussian smearing of 0.2 eV. Each energy had a search for lower electronic states. rev-vdW-DF2's also tested for a magnet, and the other methods have spin only where it found one. Free molecules and solids were relaxed in rev-vdW-DF2 too, in cells and meshes of their own, and each method has one cutoff for them and the slab. Atoms count as bonded within 1.22 times the sum of their covalent radii plus 0.1 Å, and hollows of different stacking aren't told apart. Wavenumbers are with the slab held still, so by the reduced mass the stretch of a bond to one of its atoms is too low, by up to about half where that atom is much the lighter.", "search": "The learned potential PET-MAD relaxed 112 starts, which were made by docking it at random sites. It then tried 64 changes to the lowest. Another learned potential relaxed 144 more starts. DFT relaxed 5 of the proposed structures.", "known_errors": ["Against 9 binding energies of H, O and small molecules on Ru, Rh and Ir, derived from measurements, the mean absolute error was 0.33 eV (29% of the mean size) in rev-vdW-DF2, 0.49 (43%) in r²SCAN+rVV10, 0.33 (29%) in optB88-vdW and 0.29 (25%) in RPBE. In rev-vdW-DF2, all of them were too strong. RPBE's error is mostly that of NH₃ and two alkanes, which it binds too weakly or not at all. In rev-vdW-DF2, 7 differences between them of over 0.2 eV (0.61 on average) were 25% off, and 100% had the right sign. So rev-vdW-DF2 missed our pass mark (0.2 eV and 25%, with differences under 50% off and 85% right in sign). Trends between faces are barely tested. No measured case had a halogen, a precursor or a large ligand, or was on Mo or a compound.", "A random 75 early fragments were searched again, about three times as hard and from another seed. In rev-vdW-DF2 that found a state over 0.1 eV lower (3% of a mean formation energy) in 6 of them, by at most 0.8 eV. The larger ones among them had had about 50 to 65 starts on PET-MAD, where later ones have 112."], "first_starts_that_became_something_else_on_PET-MAD": {"SiF2* + F*": 1}, "formation_energy_eV": {"reaction": "3 HF(g) + SiH4(g) → SiF3* + 3.5 H2(g)", "rev-vdW-DF2": -5.24, "r²SCAN+rVV10": -5.75, "optB88-vdW": -5.41, "RPBE": -4.38, "range": "1.37 eV, 26% of their mean size (0.51 eV without RPBE)", "signs": "agree"}, "in_rev-vdW-DF2": {"bonded": "Si to 1 Ir", "bonds_to_the_slab_Å": {"Si2–Ir(s)": [2.33]}, "own_bonds_Å": {"F1–Si2": 1.65, "Si2–F3": 1.6, "Si2–F4": 1.6}, "bader_charge_e": 0.24, "bader_charges_e": {"F1": -0.83, "Si2": 2.76, "F3": -0.84, "F4": -0.85}, "work_function_eV": {"clean": 5.53, "with_it": 6.11}, "d_band_centre_of_the_bonded_atoms_when_clean_eV": -1.9, "largest_move_of_a_slab_atom_Å": 0.04, "wavenumbers_cm-1": "23 31 47 142 155 187 288 301 435 714 834 891", "structure_Å": "F1 0.00 0.00 2.44; Si2 1.38 -0.85 2.14; F3 1.43 -1.88 3.36; F4 2.53 0.22 2.42; Ir(s) 1.35 -1.82 0.03"}, "run_times": ["a search for a fragment's poses with the learned potential PET-MAD (76 atoms): 353 s on 16 vCPUs (Intel Xeon).", "relaxations with a learned potential, and not DFT (76 atoms): 26 s on one shared H100.", "rev-vdW-DF2 relaxation of a slab, 6 runs (72 to 76 atoms): 37 to 527 s each on 16 vCPUs (AMD EPYC, Intel Xeon).", "rev-vdW-DF2 single point on a slab, with a search for lower electronic states, 3 runs (72 to 76 atoms): 23 to 314 s each on 16 vCPUs (AMD EPYC).", "r²SCAN+rVV10 single point on a slab, with a search for lower electronic states, 2 runs (72 to 76 atoms): 120 to 179 s each on 16 vCPUs (AMD EPYC).", "optB88-vdW single point on a slab, with a search for lower electronic states, 2 runs (72 to 76 atoms): 48 to 183 s each on 16 vCPUs (AMD EPYC, Intel Xeon).", "RPBE single point on a slab, with a search for lower electronic states, 2 runs (72 to 76 atoms): 37 to 148 s each on 16 vCPUs (AMD EPYC, Intel Xeon).", "rev-vdW-DF2 force constants of an adsorbate by finite differences in the DFT code (76 atoms): 596 s on 16 vCPUs (Intel Xeon)."]}